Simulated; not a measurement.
{"formula": "Ni2Sn3", "space_group": "P6_3/mmc", "property": "plasma frequency and Fermi velocity", "method": {"name": "r²SCAN", "program": "The DFT code and BoltzTraP2 26.3.1", "known_error": "In our tests on 28 metals, its plasma frequencies missed the measured ones by 13% in the median and were mostly too high, most of all in the magnets Fe and FeSn, at 1.7 and 2.6 times the measured."}, "notes": ["BoltzTraP2 interpolated the bands from 260 irreducible k-points. The sums over the Fermi surface are at 300 K, without spin–orbit coupling. The plasma frequency is Drude's, unscreened. All electrons are taken to have one mean free path λ, which isn't calculated. Correlations that make electrons heavier are left out.", "The remaining notes are on the crystal's structure and ground state.", "r²SCAN puts grey tin, the reference for Sn, about 0.1 eV per atom too far below white tin, the metal (against the real difference in Mehl et al., arXiv:2010.07168). So a metal's formation energy can be about 0.1 eV too high for each Sn atom, as our fit to measured intermetallics also finds, with a wide scatter. That changes its energy above the hull only where elemental Sn is a competing phase."], "values": {"plasma_frequency_eV": 5.87, "rms_fermi_velocity_1e5_m_per_s": 8.9, "resistivity_times_mean_free_path_1e-16_ohm_m2": 13.0, "lowest_plasma_frequency_eV": 4.37, "highest_plasma_frequency_eV": 6.49, "resistivity_times_mean_free_path_along_best_axis_1e-16_ohm_m2": 10.6, "resistivity_times_mean_free_path_along_worst_axis_1e-16_ohm_m2": 23.6}, "structure": {"cell": {"a": 4.169, "c": 12.401}, "sites": [["Ni", "4f", "1/3", "2/3", 0.1485], ["Sn", "2b", 0, 0, 0.25], ["Sn", "4f", "1/3", "2/3", 0.5722]], "relaxed_in": "r²SCAN", "starting_structure": "a calculated one from the Alexandria database"}, "ground_state": {"method": "r²SCAN", "program": "dft", "energy_above_hull_meV_per_atom": 8, "magnetic_order": "none"}, "notes_on_the_results": {"notes": ["The plasma frequency is 6.49 eV in the ab plane and 4.37 along c, with a root mean square of 5.87. On their own k-mesh, these sums have 0.31 states per eV and atom at the Fermi level.", "The resistivity times λ is 10.6 × 10⁻¹⁶ Ω m² in the ab plane and 23.6 along c, with a harmonic mean of 13.0."]}, "run_times": {"this_property": ["r²SCAN single point with band energies (10 atoms, 400 k-points, bands at 48 k-points): 19 s on 4 vCPUs (AMD EPYC).", "r²SCAN single point with band energies, 4 runs (10 atoms, 400 k-points): from 7 s (bands at 120 k-points) to 22 s (bands at 320 k-points) on 16 vCPUs (AMD EPYC), summing to 62 s.", "BoltzTraP2, band interpolation and Boltzmann transport, 3 runs (10 atoms, 9 bands): from 9 s (48 irreducible k-points) to 11 s (120 irreducible k-points) on 4 vCPUs (AMD EPYC), summing to 30 s.", "Together these used 20 vCPU-minutes."]}}